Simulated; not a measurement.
{"formula": "BaMgS2", "space_group": "P2_1/c", "property": "Bader charges", "method": {"name": "r²SCAN+rVV10, with Bader's analysis of the density", "program": "our DFT code", "known_error": "In our tests on over 100 crystals, our DFT code's and VASP's mean charges of an element differed by 0.01 e in the median, and by about 0.3 e at most, in perchlorates, where our DFT code's match a calculation with all the electrons."}, "notes": ["Sites are numbered by element in the order of the structure's list, and are given only where an element's atoms differ by 0.05 e or more.", "A Bader charge is not an oxidation state: in a salt it's usually smaller, and in an alloy it also counts how the atoms share the space.", "Our own script averages the atoms' charges, and gives any maximum of the density on a bond between two like atoms of a non-metal or metalloid to those atoms.", "The remaining notes are on the crystal's structure and ground state.", "The gap in r²SCAN+rVV10 is typically 20 to 30% too narrow, by our tests."], "structure": {"cell": {"a": 7.522, "b": 7.996, "c": 6.954, "beta": 104.21}, "sites": [["Ba", "4e", 0.1809, 0.0769, 0.3064], ["Mg", "4e", 0.3609, 0.6661, 0.3552], ["S", "4e", 0.1223, 0.7458, 0.529], ["S", "4e", 0.434, 0.119, 0.7594]], "relaxed_in": "r²SCAN+rVV10", "starting_structure": "a calculated one from the Alexandria database"}, "values": {"mean_charges_e": {"Ba": 1.47, "Mg": 1.68, "S": -1.58}, "charges_of_unlike_sites_e": {"S1": -1.54, "S2": -1.61}, "mean_basin_volumes_Å3": {"Ba": 26.7, "Mg": 6.1, "S": 34.3}}, "ground_state": {"method": "r²SCAN+rVV10", "program": "our DFT code", "energy_above_hull_meV_per_atom": 49, "magnetic_order": "none"}, "notes_on_the_results": {"notes": ["The remaining notes are on the crystal's structure and ground state.", "Another structure of this formula, one from OQMD in space group Pmmn, lies 31 meV per atom below the crystal."]}, "run_times": {"this_property": ["Our DFT code, r²SCAN+rVV10 single point with Bader charges (16 atoms, 120 k-points): 10 s on 16 vCPUs (AMD EPYC)."]}}